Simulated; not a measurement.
{"formula": "Ca2BN", "space_group": "C2/m", "property": "one free layer's structure and bands, and the energy to peel it off the crystal", "method": {"name": "r²SCAN+rVV10", "program": "dft", "known_error": "In our tests its exfoliation energies lay within the wide scatter of measurements for three crystals and 35% under the one measurement for a fourth, and of gapless layers only graphene has been compared, whose work function it put 0.3 eV too low."}, "notes": ["The layer's values leave out spin–orbit coupling.", "The layer was relaxed with about 14 Å of vacuum between its images, keeping its symmetry, and wasn't tested for distortions or unstable vibrations. Its cell is converged to about 0.3% by its stress, with any steps made between relaxations in fixed cells.", "The space group and the ground state are the bulk crystal's, as are the sizes of the errors in the later notes, though their warnings about the method hold for the layer too."], "caution": "Some of these results are doubtful; see the notes after them.", "values": {"exfoliation_energy_meV_per_Å2": 79.2, "exfoliation_energy_meV_per_atom": 243, "layer_band_gap_eV": 0.0, "layer_states_at_fermi_level_per_eV_per_atom": 0.54, "layer_work_function_eV": 3.6, "layer_magnetic_order": "none", "layer_thickness_between_outermost_nuclei_Å": 3.47, "layer_strain_when_freed_percent": {"least": -1.0, "greatest": -0.6}, "layer_spacing_in_the_crystal_Å": 6.4, "shortest_contact_between_layers_Å": 4.04}, "structure": {"free_layer": {"layer_group_in_its_standard_setting": "c2/m11", "cell": {"a": 3.507, "b": 7.098, "gamma": 104.3}, "columns": ["element", "x", "y", "height_Å"], "atoms": [["Ca", 0.5685, 0.137, -1.734], ["Ca", 0.3057, 0.6113, -1.238], ["Ca", 0.6943, 0.3887, 1.238], ["Ca", 0.4315, 0.863, 1.734], ["B", 0.9436, 0.8871, -0.255], ["B", 0.0564, 0.1129, 0.255], ["N", 0.1496, 0.2993, -0.336], ["N", 0.8503, 0.7007, 0.336]], "relaxed_in": "r²SCAN+rVV10"}, "bulk_crystal": {"cell": {"a": 12.799, "b": 3.542, "c": 9.267, "beta": 131.76}, "sites": [["Ca", "4i", 0.061, 0, 0.3482], ["Ca", "4i", 0.2911, 0, 0.8847], ["B", "4i", 0.426, 0, 0.3877], ["N", "4i", 0.3749, 0, 0.1999]], "relaxed_in": "r²SCAN+rVV10", "starting_structure": "a calculated one, made by putting other elements into a structure from the Materials Project or the Crystallography Open Database and relaxing it with the learned potential PET-OMat"}}, "ground_state": {"method": "r²SCAN+rVV10", "program": "dft", "energy_above_hull_meV_per_atom": 18, "magnetic_order": "none"}, "notes_on_the_results": {"notes": ["The shortest contact between the crystal's layers is Ca–Ca, which may be partly a chemical bond, unlike those in the van der Waals crystals of our tests."]}, "run_times": {"this_property": ["r²SCAN+rVV10 single point, 10 runs (8 atoms): from 9 s (128 k-points, cell with vacuum) to 28 s (1,408 k-points) on 16 vCPUs (AMD EPYC), summing to 3.5 min.", "r²SCAN+rVV10 relaxation in a fixed cell, 4 runs (8 atoms, 128 k-points, cell with vacuum): from 11 s (4 steps) to 15 s (6 steps) on 16 vCPUs (AMD EPYC), summing to 52 s.", "r²SCAN+rVV10 single point with band energies (8 atoms, 128 k-points, bands at 164 k-points, cell with vacuum): 16 s on 16 vCPUs (AMD EPYC).", "Together these used 74 vCPU-minutes."]}}